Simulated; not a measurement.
{"formula": "Bi2AsS2", "space_group": "C2/m", "property": "point defect", "of": {"defect": "P on S's site", "site": ["S", "4i", 0.4737, 0, 0.7634]}, "method": {"name": "HSE06 supercell at one k-point, with the atoms held where r²SCAN+rVV10 left them after a search in PBEsol, and corrected for its size", "program": "VASP 6.6.1, with our DFT code for the band gap and the permittivities, and pydefect 0.10.1 for the correction", "known_error": "Only two deep acceptors' levels were checked, which were 0.06 and 0.13 eV deeper than measured."}, "notes": ["Charges from +1 to −1 were calculated, in a supercell of 50 atoms whose images lie 10.8 Å apart. There, at one mean-value k-point, away from Γ, VASP relaxed eleven defect structures with PBEsol, and then, with r²SCAN+rVV10, the best at each charge that the defect held. A relaxation stops, often at its first step in the second functional, once it is predicted to gain under 4 meV more in the first or 8 meV in the second, and that gain is counted. One that runs out of steps may have up to 50 meV left. The size correction (after Kumagai and Oba) uses a static permittivity of 17 to 65 by axis, from our DFT code's perturbation theory with r²SCAN. That functional gives this crystal a direct gap of only 0.53 eV, so the permittivity is a rough one, from a coarse k-mesh that avoids the points of high symmetry. Of two sites it is on the one that is lowest at a charge of −1, by 0.13 eV in PBEsol. Its other charges were started only there, and on another site its levels may differ.", "Only the nearest neighbours are listed, so longer bonds may be left out.", "A shallow level's depth isn't the hybrid's own, since the model takes its mass and permittivity from the study in r²SCAN.", "The remaining notes are on the crystal's structure and ground state.", "Without spin–orbit coupling, the gap in r²SCAN+rVV10 of a compound of Pb, Bi or Po can be far wider than the real one, as it is in PbTe and Bi₂Te₃.", "With spin–orbit coupling a gap in r²SCAN+rVV10 is usually too narrow, so it needn't be nearer the real one than the gap without."], "caution": "Some of these results are doubtful; see the notes after them.", "structure": {"cell": {"a": 10.841, "b": 4.057, "c": 12.699, "beta": 112.94}, "sites": [["Bi", "4i", 0.087, 0, 0.3975], ["Bi", "4i", 0.2736, 0, 0.8331], ["As", "4i", 0.1152, 0, 0.0088], ["S", "4i", 0.3317, 0, 0.4211], ["S", "4i", 0.4737, 0, 0.7634]], "relaxed_in": "r²SCAN+rVV10", "starting_structure": "a calculated one, made by putting other elements into a structure from the Materials Project or the Crystallography Open Database and relaxing it with the learned potential PET-OMat"}, "values": {"host_band_gap_eV": 0.68, "stable_charges": [0, -1], "transition_levels": [{"charges": "0/-1", "above_valence_band_eV": 0.0, "below_conduction_band_eV": 0.68, "kind": "shallow acceptor"}]}, "ground_state": {"method": "r²SCAN+rVV10", "program": "our DFT code", "energy_above_hull_meV_per_atom": 15, "magnetic_order": "none"}, "notes_on_the_results": {"notes": ["VASP then ran HSE06 on two of the defect's structures and on the perfect cell, with the atoms held. Those are the states that were stable in r²SCAN or might become so, and the hybrid hasn't tested any other charge. The valence-band top is the perfect cell's highest level, moved by r²SCAN's step from its k-point to the true top, and the gap of 0.7 eV is HSE06's by our DFT code. Spin–orbit coupling is left out, and may narrow that gap by up to about 1 eV.", "As the Fermi level rises through the gap, the defect's charge goes from 0 to −1. (0/−1) is shallow: no deeper state of its hole was found, and a hydrogen-like model with a calculated band mass of 0.29 free-electron masses binds it by under 0.01 eV. No positive state was found to be stable in the gap.", "Counting from the valence-band top, the study from r²SCAN+rVV10's energies, in the same gap, has (0/−1) shallow, under 0.01 eV from the valence-band top by a hydrogen-like model.", "At a charge of −1, it has 3 Bi at 2.64 to 2.72 Å, where S had 3 Bi at 2.64 to 2.77 Å.", "In HSE06 some of the charge is in a band at a charge of 0, so that state is left out.", "These further numbers aren't settled. A state at a charge of 0 isn't counted, since some of the charge is in a band. If it is counted, then by HSE06's own states, at 0 and −1, (0/−1) lies 0.20 eV inside the valence band. The energy of so spread a hole depends on the cell. At its one k-point, the perfect crystal's highest filled level lies 0.39 eV below the valence-band top, and the hole gains up to 0.10 eV by exchange with itself."]}, "run_times": {"this_property": ["Our DFT code, r²SCAN single point, 2 runs (10 atoms): 8 s (36 k-points) and 12 s (180 k-points) on 4 vCPUs (Intel Xeon).", "Our DFT code, r²SCAN single point with band energies, 3 runs (10 atoms): from 14 s (100 k-points, bands at 4 k-points) to 22 s (108 k-points, bands at 39 k-points) on 4 vCPUs, summing to 58 s.", "Our DFT code, HSE06 single point with band energies (10 atoms, 100 k-points, bands at 5 k-points): 4.3 min on 16 vCPUs (AMD EPYC).", "Our DFT code, r²SCAN DFPT permittivity and Born charges with their ground state (10 atoms, 40 k-points): 2.0 min on 16 vCPUs (AMD EPYC).", "Our DFT code, r²SCAN DFPT Γ-point phonons with their ground state (10 atoms, 40 k-points): 7.0 min on 16 vCPUs (AMD EPYC).", "pydefect, finite-size charge corrections, 11 runs: 2 to 4 s each on 4 vCPUs (AMD EPYC), summing to 26 s.", "Its runs, timed or not, include those on the perfect crystal, and the semilocal search for the defect's structures."]}}